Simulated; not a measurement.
{"formula": "V2MoFe", "space_group": "P4/mmm", "property": "Bader charges", "method": {"name": "r²SCAN, with Bader's analysis of the density", "program": "our DFT code", "known_error": "In our tests on over 100 crystals, our DFT code's and VASP's mean charges of an element differed by 0.01 e in the median, and by about 0.3 e at most, in perchlorates, where our DFT code's match a calculation with all the electrons."}, "notes": ["A Bader charge is not an oxidation state: in a salt it's usually smaller, and in an alloy it also counts how the atoms share the space.", "Our own script averages the atoms' charges, and gives any maximum of the density on a bond between two like atoms of a non-metal or metalloid to those atoms.", "Electrons between the atoms, as in an electride, count as an atom's unless the density has a maximum there.", "The remaining notes are on the crystal's structure and ground state.", "r²SCAN puts the magnetic metals Cr, Fe and Co too low in energy beside many of their compounds, so one that has been made can seem unstable, most of all where that element is among its competing phases.", "r²SCAN can give a metal moments that are too large, or that the real one lacks, and can choose the wrong order."], "structure": {"cell": {"a": 4.215, "c": 3.037}, "sites": [["V", "2e", 0, 0.5, 0.5], ["Mo", "1a", 0, 0, 0], ["Fe", "1c", 0.5, 0.5, 0]], "relaxed_in": "r²SCAN", "starting_structure": "a calculated one from the Open Quantum Materials Database"}, "values": {"mean_charges_e": {"V": 0.72, "Mo": -0.71, "Fe": -0.73}, "mean_basin_volumes_Å3": {"V": 10.7, "Mo": 17.6, "Fe": 14.8}}, "ground_state": {"method": "r²SCAN", "program": "our DFT code", "energy_above_hull_meV_per_atom": 39, "magnetic_order": "ferrimagnetic"}, "notes_on_the_results": {"notes": ["The remaining notes are on the crystal's structure and ground state.", "Another structure of this formula, one built by analogy with a form of V₂CrFe, in space group Fm-3m, lies 7 meV per atom below the crystal."]}, "run_times": {"this_property": ["Our DFT code, r²SCAN single point with Bader charges (4 atoms, 3,630 k-points, spin-polarised): 62 s on 4 vCPUs (Intel Xeon)."]}}